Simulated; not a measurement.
{"layers_of": "TiCp", "formula": "TiC5H5", "series": "Only the coverage changes.", "abbreviations": {"Cp": "cyclopentadienyl, C5H5"}, "face": "C54-TiSi₂(131)", "about": "Part of a network of reactions for the thermal atomic layer deposition of TiSi2 on itself. The slab was cut from the crystal at rev-vdW-DF2's lattice (a = 4.805, b = 8.267, c = 8.541 Å), and is 7.5 Å thick, with its lowest 50% of atoms held and Si and Ti outermost. In rev-vdW-DF2 its surface energy is 10% above that of the lowest face that was tried, (111), at chemical potentials midway between those of the film's equilibria with its two neighbouring solids. In rev-vdW-DF2's tests of this slab with Cl, CO and an adatom, a finer k-mesh than the energies' moved an energy of adsorption by up to 0.01 eV (0.8%), a wider cell (where the site was the same) by 0.008 eV (0.5%), and more held layers by 0.01 eV (0.7%), where the percentages are of those energies' mean size. By rev-vdW-DF2's static energies this ending would take up more Si even at the film's Si-poor limit, so a lone fragment here binds to a face that would probably be partly covered. The film is taken to be this form of the crystal, though it may grow in another, or be amorphous.", "method": "Plane-wave PAW DFT in our DFT code. rev-vdW-DF2 made the structures and vibrations, from starts that learned potentials proposed, and r²SCAN+rVV10, optB88-vdW and RPBE are single points on those structures. optB88-vdW is close kin to rev-vdW-DF2, so their agreement shows little. RPBE has no dispersion, so it binds large fragments too weakly, to the slab and to each other. A star marks what is adsorbed. Energies are electronic, with no zero-point energy unless they say so. PET-MAD ran with D3 dispersion. The slab is Ti24Si48, with its lowest 36 atoms held, in a cell of 1.11 nm² by 27.5 Å, with a dipole correction. Its k-mesh is 2×2 shifted for structures and 3×3 shifted for energies, which are extrapolated from a Gaussian smearing of 0.2 eV. Each energy had a search for lower electronic states. rev-vdW-DF2's also tested for a magnet, and the other methods have spin only where it found one. Each layer is the lowest that was found with every copy whole and touching the slab, and with no atom of the slab over about 1.8 Å from its site. It has to repeat with the cell, so an order that doesn't fit is missed. Copies may not come within bonding distance, of about 1.25 single bonds, except by metal, Si or B atoms, or as bare P. Nothing here tests a layer against breaking up, or against a compound of the film. The cell holds only a few copies, and some counts can't pack evenly in it. So where the binding jumps, and by how much, depends on the cell as well as on the ligand. ", "known_errors": ["Against 9 binding energies of H, O and small molecules on Ru, Rh and Ir, derived from measurements, the mean absolute error was 0.33 eV (29% of the mean size) in rev-vdW-DF2, 0.49 (43%) in r²SCAN+rVV10, 0.33 (29%) in optB88-vdW and 0.29 (25%) in RPBE. In rev-vdW-DF2, all of them were too strong. RPBE's error is mostly that of NH₃ and two alkanes, which it binds too weakly or not at all. In rev-vdW-DF2, 7 differences between them of over 0.2 eV (0.61 on average) were 25% off, and 100% had the right sign. So rev-vdW-DF2 missed our pass mark (0.2 eV and 25%, with differences under 50% off and 85% right in sign). Trends between faces are barely tested. No measured case had a halogen, a precursor or a large ligand, or was on Mo or a compound.", "Against the 7 densest layers seen in vacuum on Ru and Rh, the mean absolute error was 0.10 of a layer (17% of the mean size) in rev-vdW-DF2, 0.14 (23%) in r²SCAN+rVV10, 0.10 (17%) in optB88-vdW and 0.08 (14%) in RPBE. Ours end where one more molecule binds by under 30 kT, partly at assumed temperatures, and Cl's and Br's were 56% and 31% too dense in rev-vdW-DF2, though slow sticking may limit the measured ones. Against 2 measured falls of binding with coverage on Ru, the mean absolute error was 0.18 eV (41% of the mean size) in rev-vdW-DF2, 0.15 (34%) in r²SCAN+rVV10, 0.18 (40%) in optB88-vdW and 0.07 (16%) in RPBE. So rev-vdW-DF2 met our pass mark (20% in the layers, and 0.2 eV and 50% in the falls). No measured case was of a large ligand, or on Mo or a compound.", "For 42 random fragments and faces, a search twice as long from another seed differed by 0.010 eV a copy on average over 216 counts (4% of their mean change with coverage), and 0.24 at worst, where no atom of the slab had moved by over 0.8 Å. Where one had, it was 0.037 eV a copy on average over 69 counts (11% of their mean change with coverage), and 0.23 at worst.", "In 54 random cases with no spin in the narrower cells, VASP's r²SCAN+rVV10 gave the changes in a copy's mean energy with coverage within 0.011 eV of this program's on average (2.4% of their mean size), and 0.05 eV at worst."], "search": "At each count the learned potential PET-MAD began 64 to 96 relaxations, of ordered and random arrangements and of changes to the lowest. Another learned potential also ranked the lowest, with short anneals. DFT relaxed up to 5 of each count, and a lower one may exist.", "reaction": "Ti(solid) + 5 CH4(g) → Ti(Cp)* + 7.5 H2(g)", "how_to_read": "A further copy's energy is the mean for those added since the row before. Structures have z from the clean slab's highest atom, and leave out H. Distances between copies leave out H.", "clean_face_in_rev-vdW-DF2": {"sides_Å": [[11.3, 0.0], [-0.33, 9.78]], "repeats_of_its_smallest_cell": 3, "work_function_eV": 4.38, "highest_atoms_Å": "Si 7.23 2.15 -2.34; Si 3.25 8.67 -2.34; Si 10.89 5.41 -2.34; Ti 9.73 1.04 -2.31; Ti 5.75 7.56 -2.31; Ti 2.09 4.30 -2.31; Si 4.61 3.26 -2.24; Si 0.95 0.00 -2.24; Si 8.27 6.52 -2.24; Si 8.34 4.55 -0.61; Si 4.68 1.29 -0.61; Si 0.70 7.81 -0.61; Ti 10.79 3.55 -0.62; Ti 7.13 0.28 -0.62; Ti 3.15 6.81 -0.62; Si 1.98 2.47 -0.55; Si 9.29 8.99 -0.55; Si 5.63 5.73 -0.55; Si 11.26 1.05 -0.03; Si 7.28 7.57 -0.03; Si 3.62 4.31 -0.03; Ti 6.21 3.27 -0.07; Ti 2.55 0.00 -0.07; Ti 9.87 6.53 -0.07; Si 8.75 2.11 0.00; Si 4.76 8.63 0.00; Si 1.10 5.37 0.00"}, "layers": [{"copies": 1, "per_nm²": 0.9, "each_further_copy_eV": {"rev-vdW-DF2": 3.44, "r²SCAN+rVV10": 3.88, "optB88-vdW": 3.39, "RPBE": 4.79, "range": "1.40 eV, 36% of their mean size (0.49 eV without RPBE)", "signs": "agree"}, "in_rev-vdW-DF2": {"copies_by_their_bonds": {"C to 1 Ti; Ti to 3 Si and 2 Ti": 1}, "bonds_to_the_slab_Å": {"C–Ti": "2.56", "Ti–Si": "2.51 to 2.64", "Ti–Ti": "2.87 to 3.02"}, "mean_bader_charge_e": 0.59, "work_function_eV": 4.02, "moment_of_the_cell_μB": 1.06, "largest_move_of_a_slab_atom_Å": 0.27, "structure_Å": "Ti 3.77 2.20 1.44; C 4.03 0.50 3.05; C 4.17 1.73 3.73; C 2.92 2.42 3.65; C 2.01 1.62 2.92; C 2.71 0.44 2.50"}}, {"copies": 2, "per_nm²": 1.8, "each_further_copy_eV": {"rev-vdW-DF2": 3.35, "r²SCAN+rVV10": 3.9, "optB88-vdW": 3.31, "RPBE": 4.93, "range": "1.62 eV, 42% of their mean size (0.59 eV without RPBE)", "signs": "agree"}, "mean_of_all_copies_eV": {"rev-vdW-DF2": 3.4, "r²SCAN+rVV10": 3.89, "optB88-vdW": 3.35, "RPBE": 4.86}, "in_rev-vdW-DF2": {"copies_by_their_bonds": {"C to 1 Ti; H to 1 Ti; Ti to 3 Si and 2 Ti": 1, "C to 1 Ti; Ti to 3 Si and 2 Ti": 1}, "bonds_to_the_slab_Å": {"C–Ti": "2.47 to 2.50", "H–Ti": "2.08", "Ti–Si": "2.50 to 2.67", "Ti–Ti": "2.89 to 3.10"}, "to_the_nearest_other_copy_Å": "3.24", "mean_bader_charge_e": 0.52, "work_function_eV": 3.78, "moment_of_the_cell_μB": 0.93, "largest_move_of_a_slab_atom_Å": 0.25, "structure_Å": "Ti 11.12 8.71 1.46; C 11.34 7.03 3.06; C 11.48 8.23 3.78; C 10.27 8.97 3.68; C 9.36 8.22 2.89; C 10.04 7.03 2.44; Ti 7.34 5.50 1.51; C 7.56 3.72 3.06; C 7.67 4.92 3.80; C 6.43 5.63 3.69; C 5.56 4.87 2.88; C 6.27 3.70 2.43"}}, {"copies": 3, "per_nm²": 2.7, "each_further_copy_eV": {"rev-vdW-DF2": 3.26, "r²SCAN+rVV10": 3.88, "optB88-vdW": 3.26, "RPBE": 5.09, "range": "1.83 eV, 47% of their mean size (0.62 eV without RPBE)", "signs": "agree"}, "mean_of_all_copies_eV": {"rev-vdW-DF2": 3.35, "r²SCAN+rVV10": 3.88, "optB88-vdW": 3.32, "RPBE": 4.94}, "in_rev-vdW-DF2": {"copies_by_their_bonds": {"C to 1 Ti; H to 1 Ti; Ti to 3 Si and 2 Ti": 3}, "bonds_to_the_slab_Å": {"C–Ti": "2.42", "H–Ti": "2.04", "Ti–Si": "2.54 to 2.67", "Ti–Ti": "2.93 to 3.08"}, "to_the_nearest_other_copy_Å": "3.13", "mean_bader_charge_e": 0.45, "work_function_eV": 3.54, "largest_move_of_a_slab_atom_Å": 0.12, "structure_Å": "Ti 7.36 5.50 1.52; C 7.56 3.76 3.07; C 7.66 4.94 3.84; C 6.44 5.67 3.71; C 5.58 4.95 2.85; C 6.29 3.78 2.38; Ti 11.02 8.76 1.52; C 11.22 7.02 3.07; C 11.31 8.20 3.84; C 10.10 8.93 3.71; C 9.24 8.21 2.85; C 9.95 7.04 2.38; Ti 3.71 2.24 1.52; C 3.90 0.50 3.07; C 4.00 1.68 3.84; C 2.78 2.41 3.71; C 1.92 1.68 2.85; C 2.63 0.52 2.38"}}, {"copies": 4, "per_nm²": 3.6, "each_further_copy_eV": {"rev-vdW-DF2": 4.51, "r²SCAN+rVV10": 5.1, "optB88-vdW": 4.33, "RPBE": 6.33, "range": "2.00 eV, 39% of their mean size (0.77 eV without RPBE)", "signs": "agree"}, "mean_of_all_copies_eV": {"rev-vdW-DF2": 3.64, "r²SCAN+rVV10": 4.19, "optB88-vdW": 3.57, "RPBE": 5.29}, "in_rev-vdW-DF2": {"copies_by_their_bonds": {"C to 1 Ti; H to 1 Ti; Ti to 3 Si and 2 Ti": 2, "Ti to 4 Si and 1 Ti": 1, "Ti to 3 Si and 2 Ti": 1}, "bonds_to_the_slab_Å": {"C–Ti": "2.44 to 2.45", "H–Ti": "2.03 to 2.08", "Ti–Si": "2.42 to 3.14", "Ti–Ti": "2.89 to 3.40"}, "to_the_nearest_other_copy_Å": "2.92 to 3.44", "contacts_of_bonding_length_between_copies": {"Ti–Ti": 1}, "mean_bader_charge_e": 0.53, "work_function_eV": 3.81, "largest_move_of_a_slab_atom_Å": 0.53, "structure_Å": "Ti 5.68 5.69 1.55; C 6.07 7.11 3.39; C 6.73 5.88 3.65; C 5.74 4.86 3.77; C 4.47 5.48 3.58; C 4.67 6.86 3.35; Ti 3.98 2.27 1.53; C 2.99 0.45 2.39; C 4.28 0.49 3.02; C 4.33 1.63 3.85; C 3.07 2.29 3.79; C 2.24 1.56 2.91; Ti -0.26 8.68 1.69; C 0.64 7.74 3.77; C 0.56 6.75 2.77; C -0.82 6.62 2.38; C -1.57 7.51 3.21; C -0.67 8.20 4.05; Ti 9.47 1.11 1.45; C 10.08 2.75 3.11; C 8.71 2.94 2.78; C 8.00 1.78 3.18; C 8.92 0.87 3.75; C 10.21 1.47 3.71"}}, {"copies": 5, "per_nm²": 4.5, "each_further_copy_eV": {"rev-vdW-DF2": 5.76, "r²SCAN+rVV10": 6.6, "optB88-vdW": 5.88, "RPBE": 8.56, "range": "2.80 eV, 42% of their mean size (0.84 eV without RPBE)", "signs": "agree"}, "mean_of_all_copies_eV": {"rev-vdW-DF2": 4.07, "r²SCAN+rVV10": 4.67, "optB88-vdW": 4.03, "RPBE": 5.94}, "in_rev-vdW-DF2": {"copies_by_their_bonds": {"C to 1 Ti; H to 1 Ti; Ti to 2 Si and 2 Ti": 2, "C to 1 Ti; H to 1 Ti; Ti to 3 Si and 2 Ti": 2, "Ti to 3 Si and 1 Ti": 1}, "bonds_to_the_slab_Å": {"C–Ti": "2.38 to 2.65", "H–Ti": "1.92 to 2.12", "Ti–Si": "2.46 to 2.96", "Ti–Ti": "2.67 to 3.28"}, "to_the_nearest_other_copy_Å": "2.33 to 3.01", "contacts_of_bonding_length_between_copies": {"C–Ti": 4, "H–Ti": 2, "Ti–Ti": 2}, "mean_bader_charge_e": 0.36, "work_function_eV": 3.35, "largest_move_of_a_slab_atom_Å": 0.31, "structure_Å": "Ti 4.64 5.28 1.88; C 4.67 6.69 3.85; C 4.34 7.43 2.69; C 3.13 6.89 2.15; C 2.69 5.86 3.03; C 3.62 5.75 4.08; Ti 8.49 9.33 1.66; C 7.46 9.41 3.85; C 8.21 10.60 3.63; C 9.59 10.24 3.53; C 9.67 8.82 3.63; C 8.35 8.32 3.84; Ti 9.48 4.01 1.47; C 10.47 5.22 3.20; C 9.50 5.93 2.42; C 8.22 5.37 2.76; C 8.43 4.29 3.65; C 9.82 4.19 3.91; Ti -0.12 9.06 1.66; C 1.44 11.66 2.78; C 1.72 10.28 2.28; C 1.57 9.45 3.47; C 1.26 10.26 4.59; C 1.16 11.59 4.17; Ti 3.80 2.42 1.78; C 5.61 1.24 2.51; C 5.97 2.60 2.23; C 5.27 3.42 3.20; C 4.55 2.54 4.07; C 4.77 1.21 3.64"}}, {"copies": 6, "per_nm²": 5.4, "each_further_copy_eV": {"rev-vdW-DF2": 6.93, "r²SCAN+rVV10": 7.42, "optB88-vdW": 6.98, "RPBE": 9.3, "range": "2.37 eV, 31% of their mean size (0.49 eV without RPBE)", "signs": "agree"}, "mean_of_all_copies_eV": {"rev-vdW-DF2": 4.54, "r²SCAN+rVV10": 5.13, "optB88-vdW": 4.52, "RPBE": 6.5}, "in_rev-vdW-DF2": {"copies_by_their_bonds": {"Ti to 2 Si": 2, "C to 1 Ti; H to 1 Ti; Ti to 2 Si and 2 Ti": 1, "C to 1 Ti; H to 1 Ti; Ti to 3 Si and 2 Ti": 1, "Ti to 2 Si and 3 Ti": 1, "C to 1 Ti; H to 1 Ti; Ti to 2 Si and 3 Ti": 1}, "bonds_to_the_slab_Å": {"C–Ti": "2.21 to 2.41", "H–Ti": "1.97 to 2.04", "Ti–Si": "2.45 to 2.90", "Ti–Ti": "2.94 to 3.38"}, "to_the_nearest_other_copy_Å": "2.25 to 2.57", "contacts_of_bonding_length_between_copies": {"C–Ti": 9, "Ti–Ti": 5, "H–Ti": 3}, "mean_bader_charge_e": 0.3, "work_function_eV": 3.34, "moment_of_the_cell_μB": 0.56, "largest_move_of_a_slab_atom_Å": 0.38, "structure_Å": "Ti 1.17 1.93 1.85; C 3.30 1.92 2.49; C 2.79 0.58 2.11; C 1.86 0.22 3.17; C 2.01 1.16 4.23; C 2.80 2.22 3.80; Ti 10.88 9.04 1.83; C 8.71 8.47 2.48; C 9.58 7.32 2.17; C 10.59 7.27 3.22; C 10.41 8.41 4.05; C 9.36 9.23 3.55; Ti 6.49 8.10 2.48; C 6.68 5.88 3.00; C 7.45 6.49 4.02; C 6.58 7.28 4.80; C 5.27 7.16 4.28; C 5.32 6.26 3.17; Ti 9.65 1.63 2.38; C 10.99 3.15 3.29; C 9.84 3.92 2.92; C 8.77 3.56 3.76; C 9.21 2.57 4.65; C 10.58 2.33 4.41; Ti 1.35 7.02 1.70; C 1.50 6.38 5.72; C 2.01 7.47 5.00; C 2.41 7.00 3.71; C 2.18 5.58 3.68; C 1.58 5.23 4.91; Ti 5.17 0.90 1.77; C 5.76 1.35 4.07; C 5.77 2.57 3.38; C 6.58 2.47 2.20; C 7.33 1.20 2.38; C 6.64 0.41 3.41"}}], "denser_layers": "With 7 copies PET-MAD's relaxations left no such layer: two copies came within bonding distance (25 starts); a copy rose out of contact with the slab (24 starts); a copy broke up (14 starts); one of the slab's atoms left its site (1 start). DFT didn't try that count. So the last row is where the search ended, and a real layer may saturate before or after it.", "lower_structures": ["In rev-vdW-DF2, with 6 in the cell, a start in which a copy broke up ended 0.21 eV a cell lower, so that layer is at best metastable."], "whether_the_methods_agree_on_further_copies": {"margin_eV": 0.05, "on_each_member's_sign": {"agree": 6, "disagree": 0}, "on_each_pair's_order": {"agree": 12, "disagree": 3}}, "run_times": ["a search for a fragment's layers with the learned potential PET-MAD (171 atoms): 5,421 s on 16 vCPUs (Intel Xeon).", "anneals by molecular dynamics, and relaxations with a learned potential, and not DFT, 6 runs (83 to 138 atoms): 93 to 150 s each on one shared H100.", "relaxations with a learned potential, and not DFT, 6 runs (83 to 138 atoms): 1 to 2 s each on one shared H100.", "rev-vdW-DF2 relaxation of a slab in our DFT code, 25 runs (72 to 138 atoms): 31 to 1,698 s each on 16 vCPUs (AMD EPYC, Intel Xeon).", "rev-vdW-DF2 single point on a slab in our DFT code, with a search for lower electronic states, 7 runs (72 to 127 atoms): 82 to 1,055 s each on 16 vCPUs (AMD EPYC, Intel Xeon).", "r²SCAN+rVV10 single point on a slab in our DFT code, with a search for lower electronic states, 6 runs (72 to 127 atoms): 178 to 626 s each on 16 vCPUs (AMD EPYC, Intel Xeon).", "optB88-vdW single point on a slab in our DFT code, with a search for lower electronic states, 6 runs (72 to 127 atoms): 39 to 579 s each on 16 vCPUs (AMD EPYC, Intel Xeon).", "RPBE single point on a slab in our DFT code, with a search for lower electronic states, 6 runs (72 to 127 atoms): 39 to 278 s each on 16 vCPUs (AMD EPYC, Intel Xeon).", "rev-vdW-DF2 single point on a slab in our DFT code, with a search for lower electronic states (138 atoms): 270 s on 32 vCPUs (Intel Xeon).", "r²SCAN+rVV10 single point on a slab in our DFT code, with a search for lower electronic states (138 atoms): 710 s on 32 vCPUs (Intel Xeon).", "optB88-vdW single point on a slab in our DFT code, with a search for lower electronic states (138 atoms): 1,445 s on 32 vCPUs (Intel Xeon).", "RPBE single point on a slab in our DFT code, with a search for lower electronic states (138 atoms): 140 s on 32 vCPUs (Intel Xeon)."]}